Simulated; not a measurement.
{"formula": "Pt7In3", "space_group": "C2/m", "property": "relaxed structure and formation energy", "method": {"name": "r²SCAN", "program": "our DFT code", "known_error": "On alloys and other crystals with few anions or none in our tests, it missed measured formation enthalpies by 0.05 eV per atom and volumes by 1.5% on average. Its competing phases and elements may have used any of our builds. Put on one zero, their energies agreed within 0.13 meV per atom in nine of ten, but about one magnetic run in fifty ended in another state."}, "notes": ["A learned potential took the relaxation's first steps, and DFT finished it. No distortion of lower symmetry was looked for, except any that an order of spins or orbitals brings, so the crystal may be unstable against one.", "The values with spin–orbit coupling rest on a further run, with no atom moved. All the others leave it out. In our tests on six compounds, our DFT code and VASP differed by 0.01 eV per atom on average in the coupling's effect on the formation energy.", "The hull is built from a list of measured and predicted phases of these elements, in the same method. Most of those were relaxed by a learned potential and then loosely by DFT, which in a few left the potential's cell as it was.", "In our tests the cohesive energies of 22 transition metals missed by 0.4 eV per atom on average, and a compound carries its elements' errors in proportion.", "The states at the Fermi level are averaged over about 0.1 eV.", "A label such as Pt1 counts that element's sites, in the structure's order.", "The formation energy is relative to fcc Pt and tetragonal In."], "caution": "Some of these results are doubtful; see the notes after them.", "structure": {"cell": {"a": 14.574, "b": 4.07, "c": 5.725, "beta": 103.7}, "sites": [["Pt", "2a", 0, 0, 0], ["Pt", "4i", 0.201, 0, 0.6107], ["Pt", "4i", 0.3953, 0, 0.1828], ["Pt", "4i", 0.4025, 0, 0.6876], ["In", "2c", 0, 0, 0.5], ["In", "4i", 0.1945, 0, 0.1214]], "relaxed_in": "r²SCAN", "before_relaxation": {"source": "a calculated one, made by putting other elements into a structure from the Materials Project or the Crystallography Open Database and relaxing it with the learned potential PET-OMat", "space_group": "C2/m", "cell": {"a": 14.706, "b": 4.145, "c": 5.724, "beta": 104.06}, "sites": [["Pt", "2a", 0, 0, 0], ["Pt", "4i", 0.2001, 0, 0.615], ["Pt", "4i", 0.3962, 0, 0.1824], ["Pt", "4i", 0.4026, 0, 0.6864], ["In", "2c", 0, 0, 0.5], ["In", "4i", 0.1948, 0, 0.1241]]}}, "values": {"formation_energy_eV_per_atom": -0.445, "energy_above_hull_meV_per_atom": 38, "cohesive_energy_eV_per_atom": 5.14, "band_gap_eV": 0.0, "states_at_fermi_level_per_eV_per_atom": 0.51, "unenhanced_sommerfeld_coefficient_mJ_per_K2_per_mol_of_atoms": 1.2, "density_g_per_cm3": 17.21, "volume_Å3_per_atom": 16.5, "magnetic_order": "none", "formation_energy_with_spin_orbit_eV_per_atom": -0.409, "band_gap_with_spin_orbit_eV": 0.0, "states_at_fermi_level_with_spin_orbit_per_eV_per_atom": 0.49, "dimensions_of_bonding": 3, "is_polar": false, "nearest_neighbours_Å": {"Pt–In": 2.75}, "neighbours": {"Pt1": "4 In (2 at 2.75 and 2 at 2.86 Å) and 8 Pt (4 at 2.86 and 4 at 2.88 Å) [cuboctahedron]", "Pt2": "5 In (3 at 2.78, 1 at 2.85 and 1 at 2.95 Å) and 7 Pt at 2.85 to 2.94 Å [cuboctahedron]", "Pt3": "5 In (2 at 2.79, 1 at 2.86 and 2 at 2.91 Å) and 7 Pt (2 at 2.86, 1 at 2.87 and 4 at 2.88 Å) [cuboctahedron]", "Pt4": "4 In at 2.84 Å and 8 Pt (2 at 2.85, 5 at 2.86 and 1 at 2.87 Å) [cuboctahedron]", "In1": "12 Pt at 2.84 to 2.91 Å [cuboctahedron]", "In2": "10 Pt at 2.75 to 2.95 Å and 2 In at 3.12 Å [cuboctahedron]"}, "lowest_mixture_of_other_formulas": [{"formula": "Pt3In", "space_group": "Pm-3m", "share_of_atoms": 0.667, "formation_energy_eV_per_atom": -0.433, "structure_is_from": "the Materials Project"}, {"formula": "Pt3In2", "space_group": "P6_3/mmc", "share_of_atoms": 0.333, "formation_energy_eV_per_atom": -0.583, "structure_is_from": "the Materials Project"}], "energy_above_that_mixture_meV_per_atom": 38}, "notes_on_the_results": {"notes": ["Learned potentials relaxed some other structures of this formula and put them higher, and DFT didn't calculate them, so one may still be lower. The nearest is in space group P-1, and is estimated to lie about 45 meV per atom higher.", "The relaxed crystal is itself among the listed phases, one from Alexandria.", "No lower state came from starting with parallel spins."]}, "run_times": {"relaxation_and_ground_state": ["The learned potential PET-MAD, first guess at the structure, which DFT may not use (10 atoms): 12 s on 4 vCPUs (AMD EPYC).", "Our DFT code, r²SCAN single point, 2 runs (10 atoms): 12 s (200 k-points, light settings) and 16 s (72 k-points, spin-polarised) on 4 vCPUs (AMD EPYC).", "Our DFT code, r²SCAN single point, 3 runs (10 atoms): from 8 s (200 k-points, spin-polarised, light settings) to 12 s (576 k-points) on 16 vCPUs (AMD EPYC), summing to 29 s.", "Our DFT code, r²SCAN relaxation (10 atoms, 240 k-points, 5 steps): 13 s on 16 vCPUs (AMD EPYC).", "Our DFT code, r²SCAN single point with band energies (10 atoms, 280 k-points, bands at 404 k-points): 14 s on 16 vCPUs (AMD EPYC).", "Our DFT code, r²SCAN single point with density of states (10 atoms, 135 k-points, 1,080-point k-mesh for the density of states): 10 s on 16 vCPUs (AMD EPYC).", "Our DFT code, r²SCAN+SOC single point with density of states (10 atoms, 135 k-points, 1,080-point k-mesh for the density of states): 47 s on 16 vCPUs (AMD EPYC).", "Together these used 33 vCPU-minutes."]}}